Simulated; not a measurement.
{"formula": "Cu2MnSnTe3S", "space_group": "Cm", "property": "Bader charges", "method": {"name": "r²SCAN+rVV10, with Bader's analysis of the density", "program": "our DFT code", "known_error": "In our tests on over 100 crystals, our DFT code's and VASP's mean charges of an element differed by 0.01 e in the median, and by about 0.3 e at most, in perchlorates, where our DFT code's match a calculation with all the electrons."}, "notes": ["A Bader charge is not an oxidation state: in a salt it's usually smaller, and in an alloy it also counts how the atoms share the space.", "Our own script averages the atoms' charges, and gives any maximum of the density on a bond between two like atoms of a non-metal or metalloid to those atoms.", "The values leave out spin–orbit coupling.", "The remaining notes are on the crystal's structure and ground state.", "Without a U, the gap in r²SCAN+rVV10 of a compound with moments on an open d shell can be several times too narrow.", "r²SCAN+rVV10 can choose the wrong magnetic order, or give one to a crystal that really has none."], "structure": {"cell": {"a": 8.443, "b": 8.444, "c": 7.249, "beta": 125.16}, "sites": [["Cu", "4b", 0, 0.2249, 0], ["Mn", "2a", 0.4517, 0, 0.4487], ["Sn", "2a", 0.0016, 0, 0.4728], ["Te", "2a", 0.5978, 0, 0.1971], ["Te", "4b", 0.1274, 0.261, 0.7554], ["S", "2a", 0.1046, 0, 0.2105]], "relaxed_in": "r²SCAN+rVV10", "starting_structure": "a calculated one from the Open Quantum Materials Database"}, "values": {"mean_charges_e": {"Cu": 0.31, "Mn": 1.0, "Sn": 0.93, "Te": -0.53, "S": -0.95}, "mean_basin_volumes_Å3": {"Cu": 16.1, "Mn": 16.3, "Sn": 24.3, "Te": 37.3, "S": 26.4}}, "ground_state": {"method": "r²SCAN+rVV10", "program": "our DFT code", "energy_above_hull_meV_per_atom": 84, "magnetic_order": "antiferromagnetic"}, "run_times": {"this_property": ["Our DFT code, r²SCAN+rVV10 single point with Bader charges (16 atoms, 210 k-points, spin-polarised): 2.8 min on 16 vCPUs (AMD EPYC)."]}}